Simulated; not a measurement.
{"formula": "Sm2O3", "space_group": "C2/m", "property": "the gap and the moments in a hybrid functional", "method": {"name": "a hybrid functional, starting from the crystal as relaxed in r²SCAN", "program": "dft", "settings": {"hybrid": "r2SCAN0"}, "run_in": "r²SCAN0", "as_run": ["The DFT code calculated the crystal as relaxed in r²SCAN, with no atom moved, in r²SCAN0, which has 25% exact exchange at every range, with the rest of exchange and correlation from r²SCAN."], "in_general": "Bands and any moments are made self-consistent in the hybrid from the ground state's magnetic order, with atoms held and without spin–orbit coupling. The less a crystal screens, the more exact exchange it needs. In our tests against 125 nonmagnetic solids' measured gaps, HSE06 was mostly nearer where PBE0 gave under 5 eV, which averaged 0.5 too wide. PBE0 was nearer above. Beyond 6.5 eV both fell short. The DFT code gives the levels and the moments, and our own scripts find the band edges among them.", "caveats": ["The 4f electrons of Sm are held in the core, so these bands lack their levels, some of which may really lie inside a gap.", "Our PAW files hold the 4f electrons of Sm in the core, as those of a trivalent ion, so its 4f moments and levels are left out unless a method treats that shell by name."]}, "notes": ["The DFT code calculated the crystal as relaxed in r²SCAN, with no atom moved, in r²SCAN0, which has 25% exact exchange at every range, with the rest of exchange and correlation from r²SCAN.", "The 4f electrons of Sm are held in the core, so these bands lack their levels, some of which may really lie inside a gap."], "values": {"band_gap_by_r²SCAN0_in_eV": 6.33}, "structure": {"cell": {"a": 14.233, "b": 3.614, "c": 8.856, "beta": 99.92}, "sites": [["Sm", "4i", 0.1348, 0, 0.4879], ["Sm", "4i", 0.1904, 0, 0.1377], ["Sm", "4i", 0.4663, 0, 0.188], ["O", "2a", 0, 0, 0], ["O", "4i", 0.027, 0, 0.6558], ["O", "4i", 0.2963, 0, 0.3744], ["O", "4i", 0.3248, 0, 0.0279], ["O", "4i", 0.3712, 0, 0.7155]], "relaxed_in": "r²SCAN", "starting_structure": "a measured one from the Crystallography Open Database"}, "notes_on_the_results": {"notes": ["Band gap (r²SCAN0): 6.33 eV, indirect, from Γ to the zone-boundary point k = (1, 0, 0). The least direct gap is 6.48 eV, at a point near k = (0.88, 0, −0.06). r²SCAN's own gap is 4.28 eV, and its least direct gap is 4.40 eV. Here k is in the reciprocal axes of the conventional cell."]}, "run_times": {"this_calculation": ["r²SCAN0 single point with band energies (15 atoms, 25 k-points, bands at 8 k-points): 1.9 min on 16 vCPUs (AMD EPYC)."]}}